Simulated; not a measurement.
{"formula": "CH3KN2O", "space_group": "Pbca", "property": "Bader charges", "method": {"name": "r²SCAN+rVV10, with Bader's analysis of the density", "program": "our DFT code", "known_error": "In our tests on over 100 crystals, our DFT code's and VASP's mean charges of an element differed by 0.01 e in the median, and by about 0.3 e at most, in perchlorates, where our DFT code's match a calculation with all the electrons."}, "notes": ["Sites are numbered by element in the order of the structure's list, and are given only where an element's atoms differ by 0.05 e or more.", "A Bader charge is not an oxidation state: in a salt it's usually smaller, and in an alloy it also counts how the atoms share the space.", "Our own script averages the atoms' charges, and gives any maximum of the density on a bond between two like atoms of a non-metal or metalloid to those atoms.", "The remaining notes are on the crystal's structure and ground state.", "The gap in r²SCAN+rVV10 is typically 20 to 30% too narrow, by our tests."], "structure": {"cell": {"a": 7, "b": 7.096, "c": 13.443}, "sites": [["K", "8c", 0.1036, 0.046, 0.1913], ["C", "8c", 0.1157, 0.2124, 0.4042], ["O", "8c", 0.0365, 0.6237, 0.1229], ["N", "8c", 0.155, 0.2089, 0.5054], ["N", "8c", 0.2206, 0.1928, 0.8401], ["H", "8c", 0.108, 0.0918, 0.5422], ["H", "8c", 0.167, 0.6328, 0.8763], ["H", "8c", 0.2156, 0.7417, 0.0279]], "relaxed_in": "r²SCAN+rVV10", "starting_structure": "a calculated one from the Materials Project"}, "values": {"mean_charges_e": {"K": 0.87, "C": 1.85, "O": -1.33, "N": -1.32, "H": 0.42}, "charges_of_unlike_sites_e": {"H1": 0.45, "H2": 0.35, "H3": 0.45}, "mean_basin_volumes_Å3": {"K": 20.0, "C": 4.3, "O": 15.2, "N": 17.4, "H": 3.0}}, "ground_state": {"method": "r²SCAN+rVV10", "program": "our DFT code", "energy_above_hull_meV_per_atom": 31, "magnetic_order": "none"}, "run_times": {"this_property": ["Our DFT code, r²SCAN+rVV10 single point with Bader charges (64 atoms, 64 k-points): 31 s on 16 vCPUs (AMD EPYC)."]}}